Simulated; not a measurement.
{"film": "amorphous Ga–Zn oxide (Ga:Zn = 5:1)", "defect": "an oxygen vacancy", "method": "Plane-wave PAW DFT in VASP 6.6.1, with the potentials In_d, Ga_d_GW, Zn, O and H, at 450 eV, in a periodic amorphous cell of about 72 metal atoms, made self-consistent at the one k-point (¼, ¼, ¼). Each run begins with a rough one in PBEsol, which in a charged cell gives a BRMIX warning, as it starts from neutral atoms. Every run is a single point at a structure that r²SCAN relaxed in our DFT code, in a cell that a learned potential had quenched. A defect's structure is a minimum from a search about one site. It needn't be the lowest there, nor its charge the stable one. The cell has one defect for about 100 O, and a uniform background cancels any charge. Its O are matched to the perfect film's by the least movement, which also names any vacant site, and a distance from the defect is from the nearest of that site and its H. r²SCAN and LAK are meta-GGAs, and HSE06 is a screened hybrid. A hyperfine coupling, as ESR or ENDOR sees it, is between the cell's one unpaired electron and a nucleus, with the atoms at rest, scalar relativity and no spin–orbit coupling. It has an isotropic (Fermi contact) part and a dipolar one, and its principal values include both. The core's polarisation is included for O, and left out for the metals. The nuclear g-factors are 5.586 for ¹H, −0.758 for ¹⁷O, 1.231 for ¹¹⁵In, 1.344 for ⁶⁹Ga and 0.350 for ⁶⁷Zn, from PySCF's table. An atom's spin is that within its own sphere, so the atoms' spins add up to less than one, and H's small sphere holds only about 37% of a neutral H atom's. The spread is the share of the atoms over which the spin lies, by the participation ratio of their spins' sizes. The pattern's standard deviation is that in field of all the ESR lines together, resolved splittings included, from the couplings of all the cell's In, Ga and H, taken as those isotopes, over all directions, at a g of 2 and in a much greater field. It isn't one line's width, and where one nucleus gives most of it, ESR may see separate lines. In, Ga and Zn count as bonded to O within 2.65, 2.35 and 2.5 Å, and to H within 2.45, 2.2 and 2.25, and H to O within 1.3.", "film's_making": "The film is modelled by 8 cubic, periodic and stoichiometric cells of 174 atoms, with no surface and no hydrogen of their own. A learned potential cooled each from a melt, at 10 K/ps from 1,900 to 700 K, at no pressure. r²SCAN relaxed the cells to zero pressure, though a cube keeps a shear stress of about 1 GPa, and aged them: it put a vacancy (neutral, and +2) or a proton at each O, or a hydride beside each metal atom, relaxed, undid that and relaxed again, and kept any form that was over 0.04 eV lower with no O–O or metal–metal bond. A wider search can still find lower ones. A sputtered or ALD film isn't made so, and its structure may differ.", "known_errors": "Such a form is almost never the stable one, and many sites have none. Of about 2,100, 99% lay over the mean of the two neighbouring charges in HSE06, and a neutral H atom by 1.7 to 3.2 eV. In eight small radicals in r²SCAN, each element's largest principal values were on average within 3% of those of PySCF with all electrons. In another, whose spin lies in a p orbital of O, r²SCAN's isotropic part there was 50% too large, and HSE06's 4%. At a Zn with spin in its d shell, the core's term that is left out can exceed the isotropic coupling. In six defects' cells in r²SCAN, four k-points moved the largest isotropic coupling by at most 3%, though in three the gap closed, so a larger cell, which wasn't tried, might not hold the electron so. LAK's and HSE06's values are at r²SCAN's structure, and would differ at their own. No second code has repeated a film.", "lab_check": "Against the largest principal values at ten nuclei, of interstitial Zn in ZnSe, H in CaF₂, muonium in MgO and the radicals ZnH, GaO and InO, HSE06's median miss was 5%, with eight within 30%, which passes our bars of 15% and three quarters. r²SCAN's was 5%, and LAK's 6%. But the only Ga and In among them, in GaO and InO, were 46 and 68% too small in HSE06, 30 and 44% in r²SCAN, and 10 and 12% in LAK. We found no measured coupling of a vacancy, or in a film.", "series": "Hyperfine couplings: oxygen vacancies in amorphous Ga–Zn oxide (Ga:Zn = 5:1)", "cell": {"name": "cell 8, site 133", "atoms_with_no_defect": "Ga60 Zn12 O102", "side_Å": 12.8, "film's_density_g/cm³": 5.2}, "charge": "+1", "metals_about_the_vacant_site_in_the_perfect_film": "Ga4", "atoms_within_4_Å_of_the_defect_or_described_below,_by_their_numbers_in_this_cell,_xyz_in_Å": "the vacant site: 0.00 0.00 0.00; O 125: 0.17 0.19 -1.28; Ga 2: 1.32 -1.10 -0.47; Ga 4: -1.70 0.17 -1.03; O 83: 1.23 0.94 1.41; Ga 31: -0.19 2.02 0.86; O 99: 0.58 -2.00 1.04; O 114: -1.87 1.50 0.22; Ga 58: -1.20 -1.57 1.44; O 101: -2.01 -1.50 -0.20; O 166: -0.89 -0.08 2.51; O 84: 0.42 2.82 -0.73; Ga 23: 1.28 1.73 -2.05; O 172: 2.98 -0.59 0.04; O 171: 1.14 -2.23 -1.90; Ga 56: 1.11 -0.29 2.96; Ga 44: 2.96 1.34 0.80; O 94: 2.85 1.66 -1.08; O 140: -2.85 0.40 -2.43; Ga 25: 0.81 -1.29 -3.50; O 139: 1.70 0.31 -3.52; O 98: -0.52 3.29 2.13; Ga 51: 3.96 -1.10 -4.20; Ga 53: 4.48 -4.21 -2.88; Ga 36: -5.66 -0.88 -4.70; O 78: 3.99 -3.00 -4.33", "electrons": "one more than O²⁻, OH⁻, H⁻ and H₂ need", "spin's_spread": {"r²SCAN": 0.026, "LAK": 0.026, "HSE06": 0.023}, "atom_with_the_most_spin_in_its_sphere": {"r²SCAN": "Ga 51", "LAK": "Ga 51", "HSE06": "Ga 51"}, "nuclei,_which_are_any_H_and_the_atoms_with_the_most_spin_or_contact_density": [{"nucleus": "⁶⁹Ga of atom 51", "neighbours": "O at 1.85, 1.88 and 1.90 Å; nearest metal Ga at 3.07 Å", "from_the_defect_Å": 5.88, "in_the_perfect_film": "O at 1.83, 1.85, 1.86 and 1.89 Å; nearest metal Ga at 3.03 Å", "moved_from_there_Å": 0.12, "spin_in_s,_p_and_d": {"r²SCAN": "0.160 0.117 0.000", "LAK": "0.167 0.117 -0.002", "HSE06": "0.168 0.119 0.003"}, "isotropic_coupling_MHz": {"r²SCAN": 3165, "LAK": 3339, "HSE06": 3282}, "principal_values_MHz": {"r²SCAN": [3094, 3095, 3307], "LAK": [3261, 3263, 3493], "HSE06": [3207, 3209, 3430]}}, {"nucleus": "¹⁷O of atom 78", "neighbours_(and_how_many_O_each_metal_has)": "Ga at 1.90 Å (3 O), Ga at 1.92 Å (4 O), Ga at 1.95 Å (5 O)", "from_the_defect_Å": 6.61, "in_the_perfect_film": "Ga at 1.86 Å (4 O), Ga at 1.94 Å (4 O), Ga at 1.96 Å (5 O)", "moved_from_there_Å": 0.22, "spin_in_s,_p_and_d": {"r²SCAN": "0.010 0.059 0.000", "LAK": "0.010 0.062 0.000", "HSE06": "0.011 0.059 0.000"}, "isotropic_coupling_MHz": {"r²SCAN": -94, "LAK": -95, "HSE06": -97}, "principal_values_MHz": {"r²SCAN": [-82, -82, -119], "LAK": [-83, -83, -118], "HSE06": [-84, -85, -122]}}, {"nucleus": "¹⁷O of atom 139", "neighbours_(and_how_many_O_each_metal_has)": "Ga at 1.83 Å (4 O), Ga at 1.94 Å (4 O), Ga at 2.09 Å (5 O)", "from_the_defect_Å": 3.92, "in_the_perfect_film": "Ga at 1.89 Å (4 O), Ga at 1.92 Å (5 O), Ga at 1.92 Å (4 O)", "moved_from_there_Å": 1.12, "spin_in_s,_p_and_d": {"r²SCAN": "0.012 0.047 0.000", "LAK": "0.013 0.055 0.000", "HSE06": "0.013 0.045 0.000"}, "isotropic_coupling_MHz": {"r²SCAN": -116, "LAK": -117, "HSE06": -119}, "principal_values_MHz": {"r²SCAN": [-105, -106, -135], "LAK": [-107, -108, -137], "HSE06": [-108, -109, -139]}}, {"nucleus": "⁶⁹Ga of atom 23", "neighbours": "O at 1.84, 1.89, 1.92, 2.06 and 2.09 Å; nearest metal Ga at 2.88 Å", "from_the_defect_Å": 2.98, "in_the_perfect_film": "O at 1.84, 1.85, 1.86 and 1.87 Å; nearest metal Ga at 3.03 Å", "moved_from_there_Å": 0.19, "spin_in_s,_p_and_d": {"r²SCAN": "0.007 0.005 0.001", "LAK": "0.006 0.005 0.001", "HSE06": "0.006 0.005 0.001"}, "isotropic_coupling_MHz": {"r²SCAN": 139, "LAK": 120, "HSE06": 111}, "principal_values_MHz": {"r²SCAN": [135, 135, 146], "LAK": [116, 116, 128], "HSE06": [107, 107, 117]}}, {"nucleus": "⁶⁹Ga of atom 53", "neighbours": "O at 1.87, 1.88, 1.90, 1.95 and 2.18 Å; nearest metal Ga at 2.91 Å", "from_the_defect_Å": 6.79, "in_the_perfect_film": "O at 1.87, 1.87, 1.89, 1.96 and 2.23 Å; nearest metal Ga at 2.96 Å", "moved_from_there_Å": 0.11, "spin_in_s,_p_and_d": {"r²SCAN": "0.006 0.004 0.001", "LAK": "0.005 0.003 0.001", "HSE06": "0.005 0.004 0.001"}, "isotropic_coupling_MHz": {"r²SCAN": 116, "LAK": 102, "HSE06": 100}, "principal_values_MHz": {"r²SCAN": [113, 114, 122], "LAK": [99, 99, 108], "HSE06": [97, 97, 106]}}, {"nucleus": "⁶⁹Ga of atom 36", "neighbours": "O at 1.86, 1.92, 1.92, 1.94 and 2.03 Å; nearest metal Ga at 2.83 Å", "from_the_defect_Å": 7.41, "in_the_perfect_film": "O at 1.86, 1.91, 1.93, 1.94 and 2.04 Å; nearest metal Ga at 2.80 Å", "moved_from_there_Å": 0.08, "spin_in_s,_p_and_d": {"r²SCAN": "0.004 0.002 0.001", "LAK": "0.003 0.002 0.001", "HSE06": "0.003 0.002 0.001"}, "isotropic_coupling_MHz": {"r²SCAN": 70.1, "LAK": 62.6, "HSE06": 57.9}, "principal_values_MHz": {"r²SCAN": [68.1, 68.6, 73.5], "LAK": [60.5, 60.9, 66.5], "HSE06": [56.0, 56.3, 61.5]}}], "ESR_pattern's_standard_deviation_mT": {"whole": {"r²SCAN": 126.8, "LAK": 133.6, "HSE06": 131.3}, "without_the_nucleus_that_adds_most": {"r²SCAN": 8.6, "LAK": 7.3, "HSE06": 7.0}}, "run_times": ["r²SCAN single point with spin, and hyperfine couplings, in VASP (173 atoms): 2,145 s on 16 vCPUs (AMD EPYC).", "LAK single point with spin, and hyperfine couplings, in VASP (173 atoms): 2,110 s on 16 vCPUs (AMD EPYC).", "HSE06 single point with spin, and hyperfine couplings, in VASP (173 atoms): 2,849 s on 32 vCPUs (AMD EPYC)."]}